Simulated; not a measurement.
{"formula": "Ca5Ge3F", "space_group": "I4/mcm", "property": "orbital make-up of the electronic states", "method": {"name": "r²SCAN, with Löwdin's projections of the states", "program": "our DFT code", "known_error": "In our tests on 61 crystals, our DFT code and VASP agreed within 0.05 eV on a centre and 1 point on a share nine times in ten, but another choice of orbitals often changes a share by 10 to 60% of itself, and typically moves a centre by 0.1 eV, or by 0.3 for an early metal's d and 0.7 for a metal's p."}, "notes": ["Our DFT code projects the states on free atoms' orbitals, made orthogonal by Löwdin's method, and our own script averages over energy, so counts and shares are approximate.", "A shell's centre is the mean energy of the middle 80% of its filled states, over all its element's atoms, and its marks are the means around their 10% and 90% points. Its count includes its share of the bonds, so a formally empty shell has one too.", "What a shell has below the lowest energy that is counted, as in the 2s bands of N, O and F, is left out, so its count can be short.", "Energies are from the Fermi level, and states are counted down to −12 eV, or −17 for Ge 4s. A shell may have gaps between its marks, so its centre is a mean and needn't be a level. Weight in a distant band can pull a mark far out, and the centre too.", "Densities of states are of both spins, and are converged to about 5%, except beside narrow peaks and in dips. Those at the Fermi level are averaged over about 0.1 eV, so beside a steep edge they take in its tail.", "The rest of the states lies in shells that aren't named, such as most elements' outer s, or in no orbital, as between the atoms. Most metals' empty p shells aren't projected on, so their neighbours' counts and shares take in part of that weight.", "The empty d shell of Ca is projected on for the shares, and not for the counts.", "The d shell of Ca is wide enough to take in part of the neighbours' states, so its weight at the Fermi level can be too high."], "caution": "The crystal's structure or ground state is in some doubt; see the notes after the results.", "values": {"filled_shells": {"Ge 4s": {"electrons_per_atom": 1.7, "centre_eV": -7.59, "lower_mark_eV": -9.3, "upper_mark_eV": -5.6}, "Ge 4p": {"electrons_per_atom": 4.1, "centre_eV": -1.35, "lower_mark_eV": -3.1, "upper_mark_eV": -0.3}, "F 2p": {"electrons_per_atom": 5.8, "centre_eV": -7.32, "lower_mark_eV": -7.5, "upper_mark_eV": -7.1}}, "states_at_the_fermi_level_per_eV_per_atom": 0.41, "mean_states_per_eV_per_atom_in_ranges_from_the_fermi_level": {"−1.5 to 0 eV": 0.7, "−0.3 to 0 eV": 0.53, "0 to 0.3 eV": 0.37, "0 to 1.5 eV": 0.13}, "shares_at_the_fermi_level_percent": {"Ge 4p": 60, "Ca 3d": 36, "the rest": 3}, "states_at_the_fermi_level_per_eV_per_atom_of_its_element": {"Ca 3d": 0.27, "Ge 4s": 0.002, "Ge 4p": 0.75, "F 2p": 0.008}}, "structure": {"cell": {"a": 7.692, "c": 14.617}, "sites": [["Ca", "4c", 0, 0, 0], ["Ca", "16l", 0.1652, 0.6652, 0.1498], ["Ge", "4a", 0, 0, 0.25], ["Ge", "8h", 0.3833, 0.8833, 0], ["F", "4b", 0, 0.5, 0.25]], "relaxed_in": "r²SCAN", "starting_structure": "a calculated one from the Alexandria database"}, "ground_state": {"method": "r²SCAN", "program": "our DFT code", "energy_above_hull_meV_per_atom": 0, "magnetic_order": "ferromagnetic"}, "notes_on_the_results": {"notes": ["Within 1.5 eV of the Fermi level the density of states, per eV and atom and averaged over about 0.1 eV, is highest (1.03) at −0.75 eV. It stays above half of that from −1.48 to −0.48 eV. Unaveraged, it is under 0.002, as in a gap or a very light band, from about +0.23 to +1.28 eV.", "The remaining notes are on the crystal's structure and ground state.", "DFT often gives a metal weak moments that the real one lacks, so this one's may not be real."]}, "run_times": {"this_property": ["Our DFT code, r²SCAN single point with density of states, 2 runs (18 atoms, 5×5×5 k-mesh, 10×10×10 k-mesh for the density of states, spin-polarised): 83 to 88 s each on 16 vCPUs (AMD EPYC).", "Of these, the runs added for the analysis of the shells (methods run: r²SCAN) used 23 vCPU-minutes.", "Of these, the runs added for the analysis of the Fermi level (methods run: r²SCAN) used 22 vCPU-minutes.", "A calculation may also rest on runs that weren't added for it."]}}